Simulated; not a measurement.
{"formula": "WAl5", "space_group": "P6_322", "property": "electron–phonon coupling and superconductivity", "method": {"name": "Harmonic phonons and their coupling to the electrons by linear response in r²SCAN, without spin–orbit coupling, and then the isotropic Eliashberg equations, with an assumed μ* of 0.13, the conventional value (arXiv:cond-mat/9604124), which we take at the phonons' root mean square energy", "program": "dft", "known_error": "In our tests on 39 superconductors it gave 0.3 to 5.5 times the measured transition temperature, and typically 1.3 times, on 20 its λ was typically 1.5 times the value inferred from experiment, and a few metals that hardly superconduct, or don't, got transitions of up to 12 K."}, "notes": ["The mesh of phonons stands for a supercell 15 Å wide. The electrons' smearing of 0.4 eV, with which the phonons were calculated, can hide a weak charge-density wave. For the sums over the Fermi surface, the phonons and their coupling were interpolated onto a much denser mesh.", "With an eighth of the points on the mesh for the Fermi surface, λ comes out within 1%. The full mesh's density of states is within 3% of the converged one. The phonons' own mesh wasn't refined. At q = (0.5, 0, 0) and q = (0.5, 0, 0.5) in the reciprocal axes of the cell that is given, where a distortion would double the primitive cell, the phonons are merely interpolated, so an instability there could be missed.", "Spin–orbit coupling is left out, which may matter with W.", "A transition temperature of zero means that none was found down to 0.1 K."], "structure": {"cell": {"a": 4.867, "c": 8.837}, "sites": [["W", "2c", "1/3", "2/3", 0.25], ["Al", "2b", 0, 0, 0.25], ["Al", "2d", "1/3", "2/3", 0.75], ["Al", "6g", 0.6625, 0, 0]], "relaxed_in": "r²SCAN", "starting_structure": "a calculated one from the Materials Project"}, "values": {"electron_phonon_coupling_lambda": 0.16, "lambda_by_the_element_that_moves": {"W": 0.06, "Al": 0.1}, "three_lowest_branches_share_of_lambda_percent": 18, "most_strongly_coupled_share_of_the_zone_that_gives_half_of_lambda_percent": 45, "superconducting_temperature_K": 0.0, "superconducting_temperature_at_other_mu_star_K": {"0.10": 0, "0.16": 0}, "superconducting_temperature_anisotropic_K": 0.0, "sommerfeld_coefficient_with_phonon_enhancement_mJ_per_K2_per_mol_of_formula_units": 2.5, "states_of_both_spins_at_fermi_level_per_eV_per_atom": 0.15, "plasma_energy_eV": 4.0, "root_mean_square_fermi_speed_1e6_m_per_s": 0.78, "coupling_weighted_logarithmic_mean_phonon_energy_meV": 26, "coupling_weighted_root_mean_square_phonon_energy_meV": 31, "lambda_times_mean_square_phonon_energy_meV2": 160, "phonon_energy_below_which_half_of_lambda_lies_meV": 28, "highest_phonon_energy_meV": 52}, "ground_state": {"method": "r²SCAN", "program": "dft", "energy_above_hull_meV_per_atom": 0, "magnetic_order": "none"}, "run_times": {"this_property": ["r²SCAN single point, 2 runs (12 atoms): 6 s (75 k-points) and 14 s (600 k-points) on 4 vCPUs (AMD EPYC).", "r²SCAN relaxation (12 atoms, 320 k-points, 4 steps): 7 s on 16 vCPUs (AMD EPYC).", "r²SCAN DFPT electron–phonon coupling with its ground state, Boltzmann resistivity and Eliashberg equations (12 atoms, 144 k-points, 18-point q-mesh, 3,888-point fine k- and q-mesh): 35 min on 60 vCPUs (AMD EPYC).", "Together these used 35 vCPU-hours."]}}